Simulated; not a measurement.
{"property": "core-level binding energies and their shifts (XPS)", "surface": "bare monoclinic HfO₂(-111)", "species": "What this step leaves on the surface.", "step": "Further dissociation, on bare monoclinic HfO₂(-111): first HfCl₄ dissociates at its bond to Cl; and in this step the fragment gives Cl to the face", "equation": "HfCl₃* → HfCl₂* + Cl*", "notation": "A star marks what is bound to the surface.", "molecules": ["HfCl₄, hafnium tetrachloride"], "structure_from": "r²SCAN+rVV10 in our DFT code relaxed it, after a search with a learned potential. In that functional the step's energy is +0.60 eV, where a negative one is downhill. That doesn't show that the step occurs, and the product may have lower forms.", "series": ["Core levels after a step on several surfaces: first HfCl₄ dissociates at its bond to Cl; and in this step the fragment gives Cl to the face, changing the surface", "Core levels after a step on bare monoclinic HfO₂(-111): first MCl₄ dissociates at its bond to Cl; and in this step the fragment gives Cl to the face, changing the central atom M", "Core levels after a step on bare monoclinic HfO₂(-111): first HfL₄ dissociates at its bond to L; and in this step the fragment gives L to the face, changing the ligand L", "Core levels after a step on bare monoclinic HfO₂(-111): HfCl₄ loses one Cl after another, the first as it arrives from the gas, changing the number of ligands already lost"], "slab": "The slab was cut from the bulk crystal, with 3 trilayers, of which the lowest is held. Its back is bare and relaxed. Here its cell has 72 O, 37 Hf and 4 Cl in all, on 1.31 nm², which makes 0.76 of the added species per nm².", "definition": "A binding energy is the energy that takes one electron out of that atom's core shell, with the other electrons relaxed and the nuclei held, as in the main line of an X-ray photoelectron spectrum (XPS). It counts from the clean face's vacuum level, with the substrate's own lines held where they are on the clean face, as spectra are aligned in practice. A measured spectrum counts from the sample's Fermi level, and so lies several eV lower, so it's the distances between the lines here, the substrate's included, that compare with one. A shift is this line less the other, so that a positive one is a higher binding energy. Its initial-state part is the change in the depth of the shell's Kohn–Sham level without a hole, and its final-state part is the rest, which is negative where the hole is better screened. Satellites, multiplets and vibrations are left out.", "method": "Plane-wave PAW DFT in VASP 6.6.1, in r²SCAN, HSE06 and PBEsol, all on that one structure, with a cutoff of 450 eV, real-space projectors, Gaussian smearing of 0.05 eV, the Γ point, and the Coulomb kernel cut off across the vacuum. The PAW files are O, Hf_sv_GW and Cl_GW. Each energy is the difference of two self-consistent total energies, with and without the hole (ΔSCF). The hole is spherical and has no spin, and the rest of the core is frozen. The runs have no spin. The electron leaves the slab. Our own classical correction turns the thin slab, with a hole in every cell, into a thick solid with one hole. It treats the hole as a charge in a layered dielectric (after Komsa and Pasquarello, Phys. Rev. Lett. 110, 095505, 2013), whose permittivity is the slab's own answer to a field in r²SCAN. With a hole the bands' fillings are held, with few or no empty bands, so VASP's warnings of too few bands and of their order are expected. The energy is minimised until a step gains under 3 meV, or for at most 16 steps (twice, if those still gain over 30), in PBEsol from the ground state's orbitals, and then in each other functional from the last one's. That aims at the state which grows out of the ground state, though where the hole pulls an empty level down, electrons can drift into it. Charges are Bader's, from critic2, and count the hole's own. They're only a rough guide to a shift, since a hole makes its atom's basin swell, and the border between two atoms of one element moves easily. So a species' gain of Bader electrons overstates what the hole draws from the slab, most of all where its atom is bonded to the surface. A bond here is a distance within about 0.4 Å of the sum of two covalent radii.", "scale": "The calculation gives only differences, so each functional is made to match one measured line of each element, which no shift depends on: Hf 4f7/2 at 14.2 eV from the Fermi level in hafnium (as given by the X-Ray Data Booklet), with HSE06 made to match r²SCAN on HfCl4 gas instead; Cl 2p3/2 at 207.39 eV in HCl gas (as given by Beach, 1985); O 1s at 539.9 eV in H2O gas (as given by Ozaki et al., 2016). ", "known_errors": "Our lab check was on OH, water and small molecules on oxides, half of them on TiO₂. r²SCAN missed 14 measured shifts between two lines of one element in one sample by 0.30 eV on average, or 11% of their mean size (HSE06 by 0.31 eV and PBEsol by 0.29 eV), and by 1.1 at most, and had the right sign in 14 of the 14 of 0.2 eV or more. It missed 4 distances between lines of unlike elements by 0.34 eV on average, or 0.16% (HSE06 by 0.26 eV and PBEsol by 0.53 eV), and by 0.5 at most. That met our own marks. It had no case like this one, with such a species on this sort of substrate, so these values' errors may be larger. A transition metal's own line in a compound is less sure: r²SCAN missed 6 measured shifts of Ti, Cr, Fe and Co between gases by 0.45 eV on average, or 18% (HSE06 by 0.30 eV). The scale of Hf is set in a metallic crystal, and carries over to other materials less well. On such scales r²SCAN's binding energies of gases were off from measurements by -0.1 to +0.1 eV for Sn, -1.2 to -0.3 eV for Ti, -1.1 to -0.3 eV for Cr, +0.3 to +0.4 eV for Fe and +0.2 to +0.9 eV for Co (at most 0.3%), and no other element was tested. A distance between such a line and another element's has that error too, and shifts between like compounds should be surer. On the molecules by which we chose the PAW files, r²SCAN's shifts differed on average from those of all-electron PySCF, whose whole core relaxes, by 0.04 eV for Hf (2%; 3 molecules; 0.25 eV in the final-state part alone), 0.09 eV for Cl (3%; 7 molecules; 0.03 eV in the final-state part alone) and 0.03 eV for O (2%; 8 molecules; 0.05 eV in the final-state part alone). In tests on a few insulators and semiconductors, a line moved by 0.03 eV on average and 0.16 at most with the holes twice as far apart, at the same coverage (21 holes, in PBEsol); by 0.03 eV on average and 0.10 at most with a thicker slab (9 holes, in PBEsol); by 0.01 eV on average and 0.08 at most with a finer k-mesh (15 holes, in PBEsol); by 0.03 eV on average and 0.13 at most with a cutoff of 600 eV and exact projectors (9 holes, in r²SCAN). Between our thin slabs of one compound, the distance of the substrate's own lines from each other varies by up to about 0.4 eV (0.7 in SrTiO₃). No shift of a surface species from a free molecule was checked against measurements, and such a one also has the error of the face's vacuum level. The lines are for this coverage, and include the field of the species in the other cells. In three PBEsol tests outside metals, a quarter of the coverage moved a line by 0.14 to 0.37 eV, or 14 to 27% of the species' change to the vacuum level. A line also depends on its structure: bonds 0.02 Å shorter moved one molecule's Hf 4f by 0.22 eV.", "not_calculated": "The lines of 2 further sorts of atom in or beside the species.", "substrate": {"about": "Its own lines are of a hole on one atom near the clean slab's middle, which is only 4 Å under its outermost atoms, moved by their initial-state shifts to the mean of that element's atoms there.", "binding_energy_eV": {"Hf 4f7/2": {"r²SCAN": 21.57, "HSE06": 21.54, "PBEsol": 21.24}, "O 1s": {"r²SCAN": 535.48, "HSE06": 535.48, "PBEsol": 535.65}}, "standard_deviation_of_those_atoms'_levels_in_r²SCAN_eV": {"Hf": 0.1, "O": 0.33}, "electronic_permittivity_in_the_slab's_middle_in_r²SCAN": 4.5, "change_of_the_vacuum_level_from_the_clean_face's_in_r²SCAN_eV": 1.07}, "lines": [{"line": "Hf 4f7/2", "atom": "Hf1", "which_is": "Hf in Cl2Hf, bonded to 2 Cl, and to 3 O of the surface", "atoms_like_it_with_itself": 1, "bond_lengths_ang": {"Cl": [2.33, 2.53], "surface O": [1.91, 2.03, 2.16]}, "height_over_the_clean_face's_outermost_heavy_atom_ang": 1.1, "binding_energy_eV": {"r²SCAN": 21.69, "HSE06": 21.67, "PBEsol": 21.35}, "shifts": [{"from": "the substrate's own line", "eV": {"r²SCAN": 0.12, "HSE06": 0.14, "PBEsol": 0.11}, "initial-state_part_in_r²SCAN_eV": -0.07, "final-state_part_in_r²SCAN_eV": 0.19}, {"from": "free HfCl4's Hf bonded to 4 Cl", "eV": {"r²SCAN": -2.58, "HSE06": -2.59, "PBEsol": -2.53}, "initial-state_part_in_r²SCAN_eV": -1.46, "final-state_part_in_r²SCAN_eV": -1.12}], "in_r²SCAN": {"bader_charge_without_and_with_the_hole_e": [2.48, 2.56], "species'_gain_of_bader_electrons_with_the_hole": 0.55, "correction_for_the_hole's_images_already_included_eV": 2.53}}, {"line": "Cl 2p3/2", "atom": "Cl2", "which_is": "Cl, bonded to 3 Hf of the surface", "atoms_like_it_with_itself": 1, "bond_lengths_ang": {"surface Hf": [2.65, 2.75, 2.97]}, "height_over_the_clean_face's_outermost_heavy_atom_ang": 0.7, "binding_energy_eV": {"r²SCAN": 203.78, "HSE06": 203.78, "PBEsol": 203.85}, "shifts": [{"from": "free HfCl4's Cl bonded to Hf", "eV": {"r²SCAN": -2.35, "HSE06": -2.37, "PBEsol": -2.29}, "initial-state_part_in_r²SCAN_eV": -0.96, "final-state_part_in_r²SCAN_eV": -1.39}], "in_r²SCAN": {"bader_charge_without_and_with_the_hole_e": [-0.68, 0.03], "species'_gain_of_bader_electrons_with_the_hole": 0.23, "correction_for_the_hole's_images_already_included_eV": 2.4}}, {"line": "Cl 2p3/2", "atom": "Cl3", "which_is": "Cl, bonded to Hf of the surface", "atoms_like_it_with_itself": 1, "bond_lengths_ang": {"surface Hf": [2.38]}, "height_over_the_clean_face's_outermost_heavy_atom_ang": 1.4, "binding_energy_eV": {"r²SCAN": 202.73, "HSE06": 202.71, "PBEsol": 202.83}, "shifts": [{"from": "free HfCl4's Cl bonded to Hf", "eV": {"r²SCAN": -3.4, "HSE06": -3.44, "PBEsol": -3.31}, "initial-state_part_in_r²SCAN_eV": -2.2, "final-state_part_in_r²SCAN_eV": -1.2}], "in_r²SCAN": {"bader_charge_without_and_with_the_hole_e": [-0.64, 0.08], "species'_gain_of_bader_electrons_with_the_hole": 0.22, "correction_for_the_hole's_images_already_included_eV": 2.5}}, {"line": "Cl 2p3/2", "atom": "Cl4", "which_is": "Cl in Cl2Hf, bonded to Hf, and to Hf of the surface", "atoms_like_it_with_itself": 1, "bond_lengths_ang": {"Hf": [2.53], "surface Hf": [2.7]}, "height_over_the_clean_face's_outermost_heavy_atom_ang": 1.5, "binding_energy_eV": {"r²SCAN": 203.76, "HSE06": 203.77, "PBEsol": 203.8}, "shifts": [{"from": "free HfCl4's Cl bonded to Hf", "eV": {"r²SCAN": -2.37, "HSE06": -2.38, "PBEsol": -2.33}, "initial-state_part_in_r²SCAN_eV": -1.14, "final-state_part_in_r²SCAN_eV": -1.23}], "in_r²SCAN": {"bader_charge_without_and_with_the_hole_e": [-0.68, 0.05], "species'_gain_of_bader_electrons_with_the_hole": 0.25, "correction_for_the_hole's_images_already_included_eV": 2.55}}, {"line": "Cl 2p3/2", "atom": "Cl5", "which_is": "Cl in Cl2Hf, bonded to Hf", "atoms_like_it_with_itself": 1, "bond_lengths_ang": {"Hf": [2.33]}, "height_over_the_clean_face's_outermost_heavy_atom_ang": 3.3, "binding_energy_eV": {"r²SCAN": 203.82, "HSE06": 203.84, "PBEsol": 203.87}, "shifts": [{"from": "free HfCl4's Cl bonded to Hf", "eV": {"r²SCAN": -2.31, "HSE06": -2.31, "PBEsol": -2.27}, "initial-state_part_in_r²SCAN_eV": -1.35, "final-state_part_in_r²SCAN_eV": -0.96}], "in_r²SCAN": {"bader_charge_without_and_with_the_hole_e": [-0.62, 0.12], "species'_gain_of_bader_electrons_with_the_hole": 0.28, "correction_for_the_hole's_images_already_included_eV": 2.8}}, {"line": "Hf 4f7/2", "atom": "Hf6", "which_is": "surface Hf bonded to 7 O, and to Cl of the species", "atoms_like_it_with_itself": 1, "bond_lengths_ang": {"O": "1.95 to 2.35", "species Cl": [2.97]}, "height_over_the_clean_face's_outermost_heavy_atom_ang": -1.5, "binding_energy_eV": {"r²SCAN": 21.6, "HSE06": 21.58, "PBEsol": 21.27}, "shifts": [{"from": "the substrate's own line", "eV": {"r²SCAN": 0.04, "HSE06": 0.04, "PBEsol": 0.03}, "initial-state_part_in_r²SCAN_eV": 0.01, "final-state_part_in_r²SCAN_eV": 0.03}], "in_r²SCAN": {"bader_charge_without_and_with_the_hole_e": [2.62, 2.74], "correction_for_the_hole's_images_already_included_eV": 2.26}}, {"line": "O 1s", "atom": "O7", "which_is": "surface O bonded to Hf, and to Hf of the species", "atoms_like_it_with_itself": 1, "bond_lengths_ang": {"Hf": [1.99], "species Hf": [1.91]}, "height_over_the_clean_face's_outermost_heavy_atom_ang": 0.4, "binding_energy_eV": {"r²SCAN": 534.96, "HSE06": 534.93, "PBEsol": 535.12}, "shifts": [{"from": "the substrate's own line", "eV": {"r²SCAN": -0.52, "HSE06": -0.55, "PBEsol": -0.53}, "initial-state_part_in_r²SCAN_eV": -0.61, "final-state_part_in_r²SCAN_eV": 0.09}], "in_r²SCAN": {"bader_charge_without_and_with_the_hole_e": [-1.21, -0.73], "correction_for_the_hole's_images_already_included_eV": 2.43}}, {"line": "Hf 4f7/2", "atom": "Hf8", "which_is": "surface Hf bonded to 6 O, and to Cl of the species", "atoms_like_it_with_itself": 2, "bond_lengths_ang": {"O": [2.02, 2.06, 2.08, 2.12, 2.27, 2.32], "species Cl": [2.7]}, "height_over_the_clean_face's_outermost_heavy_atom_ang": -1.2, "binding_energy_eV": {"r²SCAN": 21.74, "HSE06": 21.72, "PBEsol": 21.38}, "shifts": [{"from": "the substrate's own line", "eV": {"r²SCAN": 0.17, "HSE06": 0.19, "PBEsol": 0.14}, "initial-state_part_in_r²SCAN_eV": 0.14, "final-state_part_in_r²SCAN_eV": 0.03}], "in_r²SCAN": {"bader_charge_without_and_with_the_hole_e": [2.62, 2.75], "range_of_the_like_atoms'_initial-state_shifts_from_this_one_eV": [0.0, 0.28], "correction_for_the_hole's_images_already_included_eV": 2.28}}, {"line": "Hf 4f7/2", "atom": "Hf9", "which_is": "surface Hf bonded to 5 O, and to Cl of the species", "atoms_like_it_with_itself": 2, "bond_lengths_ang": {"O": [2.04, 2.05, 2.13, 2.19, 2.25], "species Cl": [2.38]}, "height_over_the_clean_face's_outermost_heavy_atom_ang": -0.9, "binding_energy_eV": {"r²SCAN": 21.68, "HSE06": 21.67, "PBEsol": 21.35}, "shifts": [{"from": "the substrate's own line", "eV": {"r²SCAN": 0.11, "HSE06": 0.13, "PBEsol": 0.11}, "initial-state_part_in_r²SCAN_eV": 0.03, "final-state_part_in_r²SCAN_eV": 0.08}], "in_r²SCAN": {"bader_charge_without_and_with_the_hole_e": [2.6, 2.71], "range_of_the_like_atoms'_initial-state_shifts_from_this_one_eV": [0.0, 0.14], "correction_for_the_hole's_images_already_included_eV": 2.32}}], "agreement_of_the_functionals": {"shifts_whose_sign_they_agree_on": 9, "shifts_whose_sign_they_disagree_on": 0, "other_shifts_within_0.1_eV_of_zero_in_one_or_more": 1, "their_mean_span": "0.05 eV, or 3% of the shifts' mean size"}, "clean_face's_top_atoms'_binding_energies_in_r²SCAN_eV": ["O bonded to 2 Hf, 0.0 Å deep: 534.35", "Hf bonded to 6 O, 1.4 Å deep: 21.67", "O bonded to 3 Hf, 0.5 Å deep: 535.17", "Hf bonded to 7 O, 1.4 Å deep: 21.33", "O bonded to 4 Hf, 2.2 Å deep: 535.37", "O bonded to 3 Hf, 1.0 Å deep: 535.04", "O bonded to 3 Hf, 2.5 Å deep: 535.28"], "structure": {"about": "In Å, with z along the outward normal. The atoms with lines are numbered, and the rest of the species and the slab's nearest atoms follow.", "cell_ang": [[11.87, 0.0, 0.0], [-4.945, 11.033, 0.0], [0.0, 0.0, 23.0]], "atoms": ["Hf1 0.00 0.00 0.00", "Cl2 6.23 0.17 -0.37", "Cl3 -2.93 3.63 0.30", "Cl4 2.48 0.30 0.41", "Cl5 -0.75 -0.40 2.17", "Hf6 5.81 2.12 -2.57", "O7 -0.26 1.76 -0.69", "Hf8 2.53 0.03 -2.28", "Hf9 -3.14 3.86 -2.06", "O 4.74 2.95 -1.18", "Hf 0.22 2.42 -2.50", "O 4.44 0.55 -2.70", "O -1.61 -0.59 -1.09", "O -3.88 1.96 -1.99", "O -1.12 4.03 -2.37", "O 2.43 -0.50 -4.26", "O 2.17 2.06 -1.97", "O 3.60 -1.77 -1.98", "O -3.76 5.86 -1.68", "O 0.95 -1.39 -1.35", "O -5.12 4.11 -2.96", "O -3.04 3.34 -4.24", "O 6.11 2.20 -4.82", "O 4.19 3.27 -3.66", "O 0.44 0.43 -3.07", "O 6.83 0.13 -3.30", "Hf 5.55 -1.30 -2.48", "Hf 8.46 -0.04 -1.96", "O 7.57 -1.87 -1.77", "Hf 3.24 3.88 -2.05", "Hf -0.58 -1.53 -2.75", "Hf -5.60 6.15 -2.58", "Hf 0.79 0.50 -5.18"]}, "run_times": ["the ground state of a slab in VASP, in PBEsol and then r²SCAN and then HSE06, with its answer to a field (113 atoms): 3,153 s on 16 vCPUs (AMD EPYC).", "a core hole of a slab in VASP, in PBEsol and then r²SCAN and then HSE06, 9 runs (113 atoms): 1,292 to 2,683 s each on 16 vCPUs (AMD EPYC, Intel Xeon)."]}